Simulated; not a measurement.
{"formula": "Ca2Ga2O2Se3", "space_group": "P-3m1", "property": "band gap", "method": {"name": "HSE06, without phonons or spin–orbit coupling, but for the values that name the coupling", "program": "dft", "known_error": "In our tests on 27 semiconductors to which it gave under 1 eV, HSE06 missed the measured gap by 0.2 eV on average."}, "notes": ["The change that spin–orbit coupling makes to the gap is from HSE06 made self-consistent with it.", "In our tests on 16 gaps under 4 eV, HSE06 with the coupling was 0.2 eV narrower than measured on average, and it can be 1 eV narrower in an ionic crystal."], "values": {"band_gap_eV": 0.66, "gap_type": "direct", "valence_top_at": "Γ", "conduction_bottom_at": "Γ", "least_direct_gap_eV": 0.66, "band_gap_with_spin_orbit_eV": 0.53, "least_direct_gap_with_spin_orbit_eV": 0.53}, "structure": {"cell": {"a": 3.812, "c": 14.807}, "sites": [["Ca", "2d", "1/3", "2/3", 0.1233], ["Ga", "2d", "1/3", "2/3", 0.6859], ["O", "2d", "1/3", "2/3", 0.8057], ["Se", "1a", 0, 0, 0], ["Se", "2d", "1/3", "2/3", 0.3881]], "relaxed_in": "r²SCAN+rVV10", "starting_structure": "a calculated one, made by putting other elements into a structure from the Materials Project or the Crystallography Open Database and relaxing it with the learned potential PET-OMat"}, "ground_state": {"method": "r²SCAN+rVV10", "program": "dft", "energy_above_hull_meV_per_atom": 70, "band_gap_eV": 0.25, "magnetic_order": "none"}, "run_times": {"this_property": ["HSE06 single point (9 atoms, 98 k-points): 17 s on 16 vCPUs (AMD EPYC).", "HSE06 single point with band energies (9 atoms, 98 k-points, bands at 4 k-points): 29 s on 16 vCPUs (AMD EPYC).", "r²SCAN+SOC single point with band energies (9 atoms, 98 k-points, with a search for the band edges over many further k-points): 10 s on 16 vCPUs (AMD EPYC).", "HSE06+SOC single point (9 atoms, 98 k-points): 1.9 min on 16 vCPUs (AMD EPYC).", "HSE06+SOC single point with band energies (9 atoms, 98 k-points, bands at 4 k-points): 2.3 min on 32 vCPUs (AMD EPYC).", "r²SCAN single point, 2 runs (9 atoms): 6 s (72 k-points) and 10 s (225 k-points) on 4 vCPUs (AMD EPYC).", "r²SCAN single point with band energies, 2 runs (9 atoms, 144 k-points): 5 s (bands at 4 k-points) and 14 s (bands at 95 k-points) on 4 vCPUs (AMD EPYC).", "Together these used 2.0 vCPU-hours."]}}